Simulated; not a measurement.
{"formula": "Ca2InN", "space_group": "Cmcm", "property": "Seebeck coefficient against doping and temperature", "of": {"carriers": "electrons"}, "method": {"name": "Boltzmann equation at a constant relaxation time, on r²SCAN's bands with spin–orbit coupling", "program": "The DFT code and BoltzTraP2 26.3.1", "known_error": "In our tests on six undoped semimetals at 300 K, it had the wrong sign in four, and missed the measured coefficients by 9 to 177 μV/K. In later tests with the DFT code on ScAs and WSi₂, whose bands overlap by over 1 eV, it had the right signs, and missed their small coefficients by up to 7 μV/K. Our only test on a doped crystal whose bands overlap by over 0.1 eV in r²SCAN was Cu₃SbSe₄, which is really a semiconductor, and there it missed measured coefficients by up to 340 μV/K. Our checks add no k-points between the lines that a note describes, so a value can occasionally be off by several times what they show, above all where many bands cross near an edge, as in a supercell."}, "notes": ["Each mass is that of one parabolic band with as many electrons and the same conductivity or Seebeck coefficient. Those are of the electrons alone, and count the undoped crystal's own among them.", "While one sign of carrier conducts, the coefficient depends on how the relaxation time changes with energy, and not on its length. The second set of values has scattering in proportion to the density of states, which in doped crystals missed measurements by more, nearly always falling short, and sometimes had the wrong sign. Among undoped semimetals it had the measured sign in CoSi, NbP, NbAs, TaAs and ScAs, but on r²SCAN's bands not in Fe₂VAl.", "Doping only moves the Fermi level in the static crystal's bands, which is crude at 10²¹ per cm³. Phonon drag and polarons are left out, and whether the crystal can be so doped or so heated isn't calculated."], "caution": "Some of these results are doubtful; see the notes after them.", "values": {"net_doping_per_cm3": [1e+18, 1e+19, 1e+20, 1e+21], "seebeck_coefficient_microvolt_per_K": {"300 K": [12, 12, 12, 4], "600 K": [14, 14, 14, 5], "900 K": [11, 11, 10, 2]}, "seebeck_coefficient_with_scattering_by_density_of_states_microvolt_per_K": {"300 K": [0, -1, -2, -30], "600 K": [-17, -18, -20, -41], "900 K": [-32, -32, -34, -45]}, "seebeck_coefficient_by_axis_microvolt_per_K": {"a": {"300 K": [11, 11, 12, 11], "600 K": [13, 13, 13, 9], "900 K": [9, 9, 9, 2]}, "b": {"300 K": [40, 40, 41, 71], "600 K": [83, 83, 86, 118], "900 K": [113, 114, 116, 148]}, "c": {"300 K": [14, 14, 12, -11], "600 K": [12, 12, 11, -7], "900 K": [10, 10, 9, -3]}}, "conductivity_over_relaxation_time_1e18_per_ohm_m_s": {"300 K": [140, 140, 140, 120], "600 K": [140, 140, 140, 130], "900 K": [140, 140, 140, 140]}, "conductivity_over_relaxation_time_by_axis_1e18_per_ohm_m_s": {"a": {"300 K": [300, 300, 290, 250], "600 K": [290, 290, 280, 260], "900 K": [280, 280, 280, 270]}, "b": {"300 K": [5.7, 5.6, 5.4, 3.2], "600 K": [5.7, 5.7, 5.5, 3.1], "900 K": [5.9, 5.9, 5.6, 3.4]}, "c": {"300 K": [120, 120, 120, 120], "600 K": [130, 130, 130, 130], "900 K": [130, 130, 130, 130]}}, "undoped_seebeck_coefficient_microvolt_per_K": {"300 K": 12, "600 K": 14, "900 K": 11}, "undoped_seebeck_coefficient_with_scattering_by_density_of_states_microvolt_per_K": {"300 K": 0, "600 K": -17, "900 K": -32}, "undoped_seebeck_coefficient_by_axis_microvolt_per_K": {"a": {"300 K": 11, "600 K": 13, "900 K": 9}, "b": {"300 K": 40, "600 K": 83, "900 K": 113}, "c": {"300 K": 14, "600 K": 12, "900 K": 10}}, "undoped_conductivity_over_relaxation_time_1e18_per_ohm_m_s": {"300 K": 140, "600 K": 140, "900 K": 140}, "undoped_conductivity_over_relaxation_time_by_axis_1e18_per_ohm_m_s": {"a": {"300 K": 300, "600 K": 290, "900 K": 280}, "b": {"300 K": 5.7, "600 K": 5.7, "900 K": 5.9}, "c": {"300 K": 120, "600 K": 130, "900 K": 130}}, "undoped_carriers_of_each_sign_per_cm3": {"300 K": 1.2e+21, "600 K": 1.2e+21, "900 K": 1.3e+21}, "fermi_level_above_the_conduction_band_bottom_eV": {"300 K": [0.32, 0.33, 0.33, 0.41], "600 K": [0.33, 0.33, 0.34, 0.42], "900 K": [0.34, 0.34, 0.35, 0.43]}, "conductivity_mass_in_electron_masses": {"300 K": [0.57, 0.57, 0.57, 0.56], "600 K": [0.55, 0.55, 0.56, 0.55], "900 K": [0.55, 0.55, 0.55, 0.55]}, "seebeck_mass_in_electron_masses": {"300 K": [0.85, 0.86, 0.89, 1.2], "600 K": [0.97, 0.97, 0.98, 1.0], "900 K": [0.98, 0.98, 0.98, 0.98]}, "overlap_of_these_bands_eV": 0.71}, "structure": {"cell": {"a": 3.484, "b": 20.298, "c": 4.972}, "sites": [["Ca", "4c", 0, 0.1217, 0.25], ["Ca", "4c", 0, 0.281, 0.25], ["In", "4c", 0, 0.4617, 0.25], ["N", "4c", 0, 0.6995, 0.25]], "relaxed_in": "r²SCAN", "starting_structure": "a measured one from the Crystallography Open Database"}, "ground_state": {"method": "r²SCAN", "program": "dft", "energy_above_hull_meV_per_atom": 0, "magnetic_order": "none"}, "notes_on_the_results": {"notes": ["The undoped crystal's own electrons and holes change the coefficient by 10 μV/K or more up to 10²¹ per cm³ at 300 K, up to 10²¹ at 600 K and up to 10²¹ at 900 K, and the second set's often at heavier doping and lower temperature too. Those values, of which some even have their sign reversed, hang on the overlap, and on giving electrons and holes the same relaxation time. r²SCAN can close a real gap. HSE06 gives these bands no gap.", "The bands have an overlap of 0.71 eV, against an overlap of 0.80 eV without spin–orbit coupling. A narrow gap or an overlap can change much with the method, and these results with it.", "Within 0.3 eV of their bottom, the conduction bands have minima at a point near k = (0.5, 0.5, 0.32) (2 valleys). Here k is in the reciprocal axes of the conventional cell. Valleys with a barrier of under 15 meV between them count as one. Where two bands cross, the interpolation can make the crossing look like a valley.", "The sums count the calculated bands' states within 1.2 eV of the band edges, with BoltzTraP2's limit on the Fermi function's argument (fd._FD_XMAX) set to 60. For the second set, our script finds the mean squared velocity at each energy in bins of 0.005 meV, on up to eight randomly shifted k-meshes.", "BoltzTraP2 interpolated the bands from 1,041 k-points that symmetry leaves distinct, and misses further points in and around the overlap by about 5 meV. The crystal's lattice planes lie up to 10.1 Å apart, so each k-point near a band edge was put on a line of 16 across the zone, at right angles to those planes. As a check, the sums were repeated with lines of half as many, and with a Fourier series that is smoother from one line to the next, and on a coarser mesh of the interpolated bands, each time with other random shifts. That changes the given tables of Seebeck coefficients and conductivities by 1% or less, with a coefficient's size taken as at least 86 μV/K and at most 500.", "If the real crystal has a gap, even HSE06 may leave it too narrow or closed, since the structure was relaxed without one, which can move the bonds that set it.", "The undoped values hang on the overlap, and the coefficient above all on the assumption that electrons and holes have the same relaxation time. At 600 and 900 K the two sets disagree even in its sign, so the bands alone don't settle it.", "The values without an axis are for grains of all orientations side by side. It can conduct under 5% as well along b as it does at best, so the coefficient there is of little use, and a few carriers of the other sign can set it.", "No doping that was calculated gives the coefficient the carriers' own sign, so they have no power factor."]}, "run_times": {"this_property": ["r²SCAN+SOC single point with band energies, 6 runs (8 atoms, 336 k-points): from 18 s (bands at 29 k-points) to 1.7 min (bands at 221 k-points) on 16 vCPUs, summing to 5.3 min.", "BoltzTraP2, band interpolation and Boltzmann transport, 4 runs (8 atoms, 9 bands): from 56 s to 95 s (both of those: 1,041 irreducible k-points) on 4 vCPUs, summing to 5.1 min.", "BoltzTraP2, band interpolation and search for valleys (8 atoms, 9 bands, 605 irreducible k-points): 29 s on 4 vCPUs (Intel Xeon).", "Together these used 1.8 vCPU-hours."]}}